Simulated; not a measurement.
{"formula": "SrFePuO5", "space_group": "C2/c", "property": "magnetic ground state among collinear orders", "method": {"name": "r²SCAN+U (U = 2.5 eV on Fe)", "program": "dft", "known_error": "On oxides and halides with a U in our tests, it told rightly whether a magnet has a net moment or is an antiferromagnet in 158 of 184, missed measured ordered moments by 0.3 μB on average, and gave an order to 10 of 11 that really have none."}, "notes": ["The moments are spins alone, and a site's is that within a sphere whose radius is about 0.4 of its atom's shortest bond.", "A label such as O1 counts that element's sites, in the structure's order.", "The values with spin–orbit coupling rest on a further run, with no atom moved and the spins started along c. All the others leave it out. A small change in an actinide's spin doesn't show that the coupling matters little.", "A partly filled 5f shell has several states in r²SCAN, and a calculation can end in one that is up to 0.1 eV per atom above the lowest, with another gap and another ranking of the magnetic orders.", "The moments on plutonium are the spins alone, without the orbital moment, which opposes the spin and is usually as large or larger. The real moments on plutonium, and their order, may be quite different, or they may vanish.", "r²SCAN puts the filled 5f levels of plutonium too high and the empty ones too low, so the real gap may be much wider than r²SCAN's, as it was by 1.5 to 2 eV in our tests of three dioxides."], "caution": "Some of these results are doubtful; see the notes after them.", "values": {"magnetic_order": "antiferromagnetic", "kind_of_order_is_decided_in_this_method": true, "net_moment_μB_per_formula_unit": 0.0, "site_moments_μB": {"Fe": [3.75, -3.75], "Pu": [2.74, -2.74], "O1": [0.05, -0.05], "O2": [0.15, -0.15], "O3": [0.1, -0.1]}, "with_spin_orbit": {"sizes_of_spin_moments_μB": {"Fe": 3.75, "Pu": 2.55, "O": {"from": 0.04, "to": 0.15}}}, "without_it_on_the_same_k_points": {"sizes_of_spin_moments_μB": {"Fe": 3.75, "Pu": 2.74, "O": 0.11}}, "list_of_orders": [{"order": "the ground state's order (spins opposed in all of the Fe–Pu pairs at 3.62 Å, none at 3.75 Å and none of the Pu–Pu pairs at 3.89 Å)", "energy_meV_per_magnetic_atom": -9.7}, {"order": "parallel spins", "energy_meV_per_magnetic_atom": 0}, {"order": "spins opposed in half of the Fe–Pu pairs at 3.62 Å, half at 3.75 Å and none of the Pu–Pu pairs at 3.89 Å", "energy_meV_per_magnetic_atom": 0.6}, {"order": "Fe opposed to Pu (spins opposed in all of the Fe–Pu pairs at 3.62 Å, all at 3.75 Å and none of the Pu–Pu pairs at 3.89 Å)", "energy_meV_per_magnetic_atom": 1.0}]}, "structure": {"cell": {"a": 7.111, "b": 9.647, "c": 7.774, "beta": 113.43}, "sites": [["Sr", "4e", 0, 0.3354, 0.25], ["Fe", "4e", 0, 0.6846, 0.25], ["Pu", "4a", 0, 0, 0], ["O", "4e", 0, 0.0813, 0.25], ["O", "8f", 0.1066, 0.2044, 0.6108], ["O", "8f", 0.1865, 0.4422, 0.9134]], "relaxed_in": "r²SCAN+U (U = 2.5 eV on Fe)", "starting_structure": "a calculated one from the Alexandria database"}, "ground_state": {"method": "r²SCAN+U", "program": "dft", "energy_above_hull_meV_per_atom": 74}, "notes_on_the_results": {"notes": ["By their coarse meshes of k-points, the list's energies can be several meV off.", "Spins are opposed in all of the Fe–Pu pairs at 3.61 Å and in none at 3.75 Å. The spins form alternating (1 0 −2) layers, 1.9 Å apart.", "This is the lowest state found from 12 collinear starts. The list's distances and energies, per Fe or Pu atom, are from rougher runs with fewer k-points, on the structure relaxed from parallel spins. With the two compared states relaxed and with the full k-points, this state lies 10.2 meV per Fe or Pu atom below parallel spins. The list leaves out further states, from +0.9 up."]}}